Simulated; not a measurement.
{"formula": "Tl2ZnGeTe4", "space_group": "I-42m", "property": "orbital make-up of the electronic states", "method": {"name": "r²SCAN+rVV10, with Löwdin's projections of the states", "program": "our DFT code", "known_error": "In our tests on 61 crystals, our DFT code and VASP agreed within 0.05 eV on a centre and 1 point on a share nine times in ten, but another choice of orbitals often changes a share by 10 to 60% of itself, and typically moves a centre by 0.1 eV, or by 0.3 for an early metal's d and 0.7 for a metal's p."}, "notes": ["Our DFT code projects the states on free atoms' orbitals, made orthogonal by Löwdin's method, and our own script averages over energy, so counts and shares are approximate.", "A shell's centre is the mean energy of the middle 80% of its filled states, over all its element's atoms, and its marks are the means around their 10% and 90% points. Its count includes its share of the bonds, so a formally empty shell has one too.", "In our tests against measurement (in arXiv:1505.05245 and arXiv:2007.11150), r²SCAN put the d states of Zn and Cd 1.6 to 3.2 eV too high.", "Energies are from the valence-band top, and states are counted down to −17 eV. A shell may have gaps between its marks, so its centre is a mean and needn't be a level. Weight in a distant band can pull a mark far out, and the centre too.", "The shares of the highest filled and the lowest empty state are means over any states that are degenerate with them. Those within 0.3 eV can differ, since a flatter band nearby can outweigh that state.", "The rest of the states lies in shells that aren't named, such as most elements' outer s, or in no orbital, as between the atoms. Most metals' empty p shells aren't projected on, so their neighbours' counts and shares take in part of that weight.", "These states are calculated without spin–orbit coupling, which would split Te 5p and Tl 6p, and could mix or swap the make-up of the band edges.", "The remaining notes are on the crystal's structure and ground state.", "The ground state's two gaps alone don't show whether spin–orbit coupling has inverted the bands."], "caution": "The crystal's structure or ground state is in some doubt; see the notes after the results.", "structure": {"cell": {"a": 8.446, "c": 6.826}, "sites": [["Tl", "4c", 0, 0.5, 0], ["Zn", "2a", 0, 0, 0], ["Ge", "2b", 0, 0, 0.5], ["Te", "8i", 0.1693, 0.1693, 0.2574]], "relaxed_in": "r²SCAN+rVV10", "starting_structure": "a calculated one, made by putting other elements into a structure from the Materials Project or the Crystallography Open Database and relaxing it with the learned potential PET-OMat"}, "values": {"filled_shells": {"Tl 6s": {"electrons_per_atom": 1.9, "centre_eV": -4.94, "lower_mark_eV": -6.8, "upper_mark_eV": -1.3}, "Tl 6p": {"electrons_per_atom": 1.2, "centre_eV": null, "lower_mark_eV": null, "upper_mark_eV": -1.3}, "Zn 3d": {"electrons_per_atom": 10.0, "centre_eV": -6.93, "lower_mark_eV": -7.1, "upper_mark_eV": -6.8}, "Ge 4s": {"electrons_per_atom": 1.4, "centre_eV": -9.28, "lower_mark_eV": -12.6, "upper_mark_eV": -6.2}, "Ge 4p": {"electrons_per_atom": 2.5, "centre_eV": null, "lower_mark_eV": null, "upper_mark_eV": -2.1}, "Te 5s": {"electrons_per_atom": 1.8, "centre_eV": -10.82, "lower_mark_eV": -12.3, "upper_mark_eV": -6.2}, "Te 5p": {"electrons_per_atom": 4.4, "centre_eV": -2.23, "lower_mark_eV": -5.5, "upper_mark_eV": -0.7}}, "shares_within_0.3_eV_of_the_valence_band_top_percent": {"Te 5p": 71, "Tl 6s": 25, "Tl 6p": 1, "the rest": 2}, "shares_within_0.3_eV_of_the_conduction_band_bottom_percent": {"Te 5p": 41, "Tl 6p": 26, "Ge 4s": 17, "Te 5s": 5, "Ge 4p": 2, "Tl 6s": 1, "the rest": 9}, "shares_of_the_highest_filled_state_percent": {"Te 5p": 70, "Tl 6s": 28, "the rest": 2}, "shares_of_the_lowest_empty_state_percent": {"Te 5p": 38, "Ge 4s": 21, "Tl 6p": 19, "Te 5s": 5, "Ge 4p": 3, "the rest": 14}}, "ground_state": {"method": "r²SCAN+rVV10", "program": "our DFT code", "energy_above_hull_meV_per_atom": 0, "magnetic_order": "none"}, "notes_on_the_results": {"notes": ["Part of Tl 6p lies far down, among the s bands, which pull its lower mark down to −11.5 eV, and can pull its centre too, which comes out at −4.35 eV, so neither is given as a value.", "Part of Ge 4p lies far down, among the s bands, which pull its lower mark down to −11.1 eV, and can pull its centre too, which comes out at −4.73 eV, so neither is given as a value.", "The remaining notes are on the crystal's structure and ground state.", "In r²SCAN+rVV10, a gap as narrow as this crystal's is often half the real one, or less."]}, "run_times": {"this_property": ["Our DFT code, r²SCAN+rVV10 single point with density of states (8 atoms, 6×6×6 k-mesh, 11×11×11 k-mesh for the density of states): 18 s on 16 vCPUs (AMD EPYC)."]}}